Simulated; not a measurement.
{"formula": "SrCa2P2", "space_group": "P-3m1", "property": "point defect", "of": {"defect": "P vacancy"}, "method": {"name": "HSE06 supercell at one k-point, with the atoms held where r²SCAN+rVV10 left them after a search in PBEsol, and corrected for its size", "program": "VASP 6.6.1, with our DFT code for the band gap and the permittivities, and pydefect 0.10.1 for the correction", "known_error": "Seven anion vacancies' levels were 0.5 eV from measured ones on average."}, "notes": ["Charges from +3 to +1 were calculated, in a supercell of 50 atoms whose images lie 11.0 Å apart. There, at one mean-value k-point, away from Γ, VASP relaxed seven defect structures with PBEsol, and then, with r²SCAN+rVV10, the best at each charge that the defect held. A relaxation stops, often at its first step in the second functional, once it is predicted to gain under 4 meV more in the first or 8 meV in the second, and that gain is counted. One that runs out of steps may have up to 50 meV left. The size correction (after Kumagai and Oba) uses a static permittivity of 12.0 to 14.9 by axis.", "Only the nearest neighbours are listed, so longer bonds may be left out.", "The remaining notes are on the crystal's structure and ground state.", "The gap in r²SCAN+rVV10 is typically 20 to 30% too narrow, by our tests."], "caution": "Some of these results are doubtful; see the notes after them.", "structure": {"cell": {"a": 4.689, "c": 7.435}, "sites": [["Sr", "1a", 0, 0, 0], ["Ca", "2d", "1/3", "2/3", 0.3532], ["P", "2d", "1/3", "2/3", 0.7555]], "relaxed_in": "r²SCAN+rVV10", "starting_structure": "a calculated one from the Alexandria database"}, "values": {"host_band_gap_eV": 2.32, "stable_charges": [2, 1, 0], "further_charges_may_be_stable": true, "transition_levels": [{"charges": "+2/+1", "above_valence_band_eV": 0.91, "below_conduction_band_eV": 1.41}, {"charges": "+1/0", "above_valence_band_eV": null, "below_conduction_band_eV": null}]}, "ground_state": {"method": "r²SCAN+rVV10", "program": "our DFT code", "energy_above_hull_meV_per_atom": 0, "magnetic_order": "none"}, "notes_on_the_results": {"notes": ["VASP then ran HSE06 on three of the defect's structures and on the perfect cell, with the atoms held. Those are the states that were stable in r²SCAN or might become so, and the hybrid hasn't tested any other charge. The valence-band top is the perfect cell's highest level, moved by r²SCAN's step from its k-point to the true top, and the gap of 2.3 eV is HSE06's by our DFT code.", "As the Fermi level rises through the gap, the defect's charge goes from +2 to +1, then 0. (+2/+1) lies 0.91 eV above the valence-band top and 1.41 eV below the conduction-band bottom. (+1/0) isn't settled: at a charge of 0, its electron might trap itself in so polar a crystal, and no distortion that would trap it was calculated. It isn't known whether the defect can turn negative.", "Counting from the valence-band top, the study from r²SCAN+rVV10's energies, in the same gap, has (+2/+1) at 0.95 eV; (+1/0) not settled.", "At a charge of +2, with one unpaired electron and 39% of the atoms' spin on three Ca, one Ca atom nearby moves 1.0 Å away from the site, and then has 4 P at 2.75 to 3.25 Å. At a charge of +1, its 4 nearest Ca (at first 2.83 to 2.99 Å away) move by up to 0.3 Å outwards and 0.1 Å inwards, and its 3 nearest Sr (at first 3.26 Å away) move about 0.15 Å outwards."]}, "run_times": {"this_property": ["Our DFT code, r²SCAN single point, 2 runs (5 atoms): 5 s (75 k-points) and 7 s (320 k-points) on 4 vCPUs (AMD EPYC).", "Our DFT code, r²SCAN single point with band energies, 2 runs (5 atoms, 75 k-points): 5 s (bands at 21 k-points) and 9 s (bands at 68 k-points) on 4 vCPUs (AMD EPYC).", "Our DFT code, HSE06 single point with band energies (5 atoms, 75 k-points, bands at 4 k-points): 29 s on 16 vCPUs (AMD EPYC).", "Our DFT code, r²SCAN single point with band energies (5 atoms, 144 k-points, bands at 4 k-points): 7 s on 4 vCPUs (AMD EPYC).", "Our DFT code, r²SCAN DFPT Γ-point phonons, permittivity and Born charges with their ground state (5 atoms, 144 k-points, further k-points of its own for the field's response): 12 s on 16 vCPUs (AMD EPYC).", "pydefect, finite-size charge corrections, 13 runs: 2 to 3 s each on 4 vCPUs (AMD EPYC), summing to 30 s.", "Its runs, timed or not, include those on the perfect crystal, and the semilocal search for the defect's structures."]}}